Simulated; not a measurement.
{"formula": "ZnBeI4", "space_group": "I222", "property": "refractive index and optical absorption", "method": {"name": "r²SCAN+rVV10 by independent particles, moved to HSE06's gap, without excitons, local fields, phonons or spin–orbit coupling", "program": "dft", "known_error": "In our tests on 54 crystals with direct gaps over 1.2 eV, it missed the refractive index measured below the gap by 3% on average, while Abbe numbers were about a quarter too high, and absorption near the edge was often only half the measured."}, "notes": ["Local fields would lower the index and the absorption most for light polarised perpendicular to its chains. If p, d or f levels of I form a band edge, spin–orbit coupling mixes them, which can shrink the spread between polarisations.", "The onsets rest on HSE06's gap, which is too narrow in such halides, and leave out excitons, which lower a real edge and so take back part of that error. In our tests on five, that gap lay from 1.5 eV under the measured edge of absorption to 0.3 above it.", "The remaining notes are on the crystal's structure and ground state.", "The gap of a halide in r²SCAN+rVV10 is typically 25 to 35% too narrow, by our tests.", "With spin–orbit coupling a gap in r²SCAN+rVV10 is usually too narrow, so it needn't be nearer the real one than the gap without."], "caution": "Some of these results are doubtful; see the notes after them.", "structure": {"cell": {"a": 6.323, "b": 6.067, "c": 11.266}, "sites": [["Zn", "2a", 0, 0, 0], ["Be", "2b", 0.5, 0, 0], ["I", "8k", 0.2285, 0.27, 0.3771]], "relaxed_in": "r²SCAN+rVV10", "starting_structure": "a calculated one from the Open Quantum Materials Database"}, "values": {"refractive_index_at_long_wavelengths": 2.01, "electronic_permittivity": 4.03, "refractive_index_at_589_nm": 2.07, "refractive_index_at_589_nm_by_polarisation": {"along a": 2.13, "along b": 2.04, "along c": 2.04}, "birefringence_at_long_wavelengths": 0.085, "birefringence_at_589_nm": 0.094, "abbe_number": 24, "onset_of_direct_absorption_at_1_per_μm_eV": 4.5, "onset_above_band_gap_eV": 0.42, "onset_of_direct_absorption_at_10_per_μm_eV": 4.71, "direct_absorption_at_589_nm_per_μm": 0, "efficiency_of_an_ideal_solar_cell_0.5_μm_thick_by_direct_absorption_percent": 0.0}, "ground_state": {"method": "r²SCAN+rVV10", "program": "dft", "energy_above_hull_meV_per_atom": 26, "magnetic_order": "none"}, "notes_on_the_results": {"notes": ["Every transition is moved up by 0.63 eV, which makes the least direct gap 4.49 eV, as in HSE06. The band gap in HSE06 is 4.08 eV, and without phonons nothing is absorbed between the two.", "The transition across r²SCAN+rVV10's least direct gap, at Γ, is allowed: its Kane energy 2|p|²/m is 2.93 eV, as a mean over polarisations (0.00 along a, 4.6 along b and 4.2 along c). That is summed over the 2 transitions within about 0.03 eV of the lowest.", "Some polarisation reaches 1 per μm at 4.49 eV, and at 4.58 eV all of them do, a spread of 0.09 eV. By axis, it is first reached at 4.58 eV along a, 4.50 eV along b and 4.49 eV along c.", "Up to 11 eV, the mean ε₂, smoothed by 0.1 eV, has a peak of 9.2 at 7.3 eV.", "Spin–orbit coupling, which is left out, narrows the least direct gap by 0.39 eV, and may move the onsets by as much."]}, "run_times": {"this_property": ["HSE06 single point with band energies (6 atoms, 3×3×3 k-mesh, bands at 9 k-points): 26 s on 16 vCPUs (Intel Xeon).", "r²SCAN+rVV10 single point with independent-particle optics (6 atoms, 75 k-points, 79 bands, k·p interpolation between the k-points): 69 s on 4 vCPUs (Intel Xeon).", "r²SCAN+rVV10 single point with independent-particle optics (6 atoms, 75 k-points, 1 k-point for the optics, 18 empty bands): 61 s on 4 vCPUs (Intel Xeon).", "Together these used 16 vCPU-minutes."]}}